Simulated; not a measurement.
{"formula": "YCuP", "space_group": "P-6m2", "property": "orbital make-up of the electronic states", "method": {"name": "r²SCAN, with Löwdin's projections of the states", "program": "our DFT code", "known_error": "In our tests on 61 crystals, our DFT code and VASP agreed within 0.05 eV on a centre and 1 point on a share nine times in ten, but another choice of orbitals often changes a share by 10 to 60% of itself, and typically moves a centre by 0.1 eV, or by 0.3 for an early metal's d and 0.7 for a metal's p."}, "notes": ["Our DFT code projects the states on free atoms' orbitals, made orthogonal by Löwdin's method, and our own script averages over energy, so counts and shares are approximate.", "A shell's centre is the mean energy of the middle 80% of its filled states, over all its element's atoms, and its marks are the means around their 10% and 90% points. Its count includes its share of the bonds, so a formally empty shell has one too.", "Energies are from the Fermi level, and states are counted down to −12 eV, or −17 for Y 4d and P 3p. A shell may have gaps between its marks, so its centre is a mean and needn't be a level. Weight in a distant band can pull a mark far out, and the centre too.", "Densities of states are of both spins, and are converged to about 5%, except beside narrow peaks and in dips. Those at the Fermi level are averaged over about 0.1 eV, so beside a steep edge they take in its tail.", "The rest of the states lies in shells that aren't named, such as most elements' outer s, or in no orbital, as between the atoms. Most metals' empty p shells aren't projected on, so their neighbours' counts and shares take in part of that weight.", "The d shell of Y is wide enough to take in part of the neighbours' states, so its weight in the filled states and at the Fermi level can be too high."], "structure": {"cell": {"a": 3.919, "c": 3.957}, "sites": [["Y", "1a", 0, 0, 0], ["Cu", "1d", "1/3", "2/3", 0.5], ["P", "1f", "2/3", "1/3", 0.5]], "relaxed_in": "r²SCAN", "starting_structure": "a calculated one from the Alexandria database"}, "values": {"filled_shells": {"Y 4d": {"electrons_per_atom": 2.2, "centre_eV": -2.86, "lower_mark_eV": null, "upper_mark_eV": -0.3}, "Cu 3d": {"electrons_per_atom": 9.6, "centre_eV": -4.05, "lower_mark_eV": -5.3, "upper_mark_eV": -2.7}, "P 3p": {"electrons_per_atom": 4.1, "centre_eV": -4.14, "lower_mark_eV": -6.4, "upper_mark_eV": -1.8}}, "states_at_the_fermi_level_per_eV_per_atom": 0.44, "mean_states_per_eV_per_atom_in_ranges_from_the_fermi_level": {"−1.5 to 0 eV": 0.31, "−0.3 to 0 eV": 0.42, "0 to 0.3 eV": 0.43, "0 to 1.5 eV": 0.24}, "shares_at_the_fermi_level_percent": {"Y 4d": 72, "Cu 3d": 8, "P 3p": 6, "the rest": 14}, "states_at_the_fermi_level_per_eV_per_atom_of_its_element": {"Y 4d": 0.95, "Cu 3d": 0.11, "P 3p": 0.077}}, "ground_state": {"method": "r²SCAN", "program": "our DFT code", "energy_above_hull_meV_per_atom": 105, "magnetic_order": "none"}, "notes_on_the_results": {"notes": ["Part of Y 4d lies far down, among the s bands, which pull its lower mark down to −8.7 eV, so that isn't given as a value.", "Within 1.5 eV of the Fermi level the density of states, per eV and atom and averaged over about 0.1 eV, is highest (0.45) at +0.05 eV. It stays above half of that from −1.08 to +0.72 eV. Within 1.5 eV of the Fermi level it is lowest (0.064) at +1.15 eV."]}, "run_times": {"this_property": ["Our DFT code, r²SCAN single point with density of states (3 atoms, 1,089 k-points, 6,137-point k-mesh for the density of states): 20 s on 4 vCPUs (Intel Xeon)."]}}